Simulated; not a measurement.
{"formula": "NaYO2", "space_group": "C2/c", "property": "surface energy and band edges", "of": {"face": "(1 1 0)", "termination": "Na, with O at 0.14 Å beneath it as cut"}, "method": {"name": "r²SCAN on a slab, with HSE06 for the band edges that are marked so", "program": "dft", "known_error": "In our tests on ten faces, ionisation energies were on average 0.4 eV off in HSE06 and 0.8 in r²SCAN, and up to 1.1 and 1.7 too low (MgO), and seven faces' affinities 0.3 and 0.4 eV off on average, and up to 0.9 and 1.2; the surface energy is untested."}, "notes": ["The band edges are the crystal's own, and leave out the face's states in the gap.", "The cut breaks 23.6 Na–O (2.38 to 2.71 Å) and 4.7 Y–O (2.29 Å) bonds per nm², for the two new faces together.", "The slab is bare and stoichiometric. A learned potential (PET-OMat) chose its cut and starting positions, from which r²SCAN relaxed it, with its middle held. A reconstruction may have been missed.", "The remaining notes are on the crystal's structure and ground state.", "The gap in r²SCAN is typically 20 to 30% too narrow, by our tests."], "caution": "Some of these results are doubtful; see the notes after them.", "values": {"surface_energy_J_per_m2": 1.11, "ionisation_energy_eV": 4.71, "electron_affinity_eV": -0.36, "ionisation_energy_hse06_eV": 5.41, "electron_affinity_hse06_eV": -0.55, "gap_at_face_eV": 3.26, "filled_surface_states_above_valence_top_eV": 0.21, "empty_surface_states_below_conduction_bottom_eV": 1.6, "tensile_surface_stress_averaged_over_directions_N_per_m": -0.8, "outer_atoms_move_out_from_slab_middle_A": {"Na": -0.16}}, "structure": {"cell": {"a": 6.62, "b": 13.194, "c": 5.931, "beta": 122.95}, "sites": [["Na", "4e", 0, 0.0557, 0.25], ["Na", "4e", 0, 0.8196, 0.25], ["Y", "4e", 0, 0.3068, 0.25], ["Y", "4e", 0, 0.5673, 0.25], ["O", "8f", 0.2072, 0.4366, 0.2082], ["O", "8f", 0.2294, 0.3119, 0.7096]], "relaxed_in": "r²SCAN", "starting_structure": "a measured one from the Crystallography Open Database", "slab": {"atoms": 48, "thickness_A": 15.4, "surface_cell": {"a": 5.93, "b": 7.38, "gamma": 75.9}}}, "ground_state": {"method": "r²SCAN", "program": "dft", "energy_above_hull_meV_per_atom": 0, "magnetic_order": "none"}, "notes_on_the_results": {"notes": ["The lowest of the face's empty states lies only 1.24 eV under the vacuum level, and so may reach well outside the face."]}, "run_times": {"this_property": ["The learned potential PET-OMat, first guess at the structure, which DFT may not use (16 atoms): 8 s on 4 vCPUs (AMD EPYC).", "The learned potential PET-OMat, screening and relaxations of candidate slabs, 3 runs (at most 128 atoms): from 52 s (1 face) to 4.1 min (17 faces) on 16 vCPUs, summing to 6.6 min.", "r²SCAN relaxation in a fixed cell, 6 runs (cell with vacuum): from 14 s (32 atoms, 9 k-points, 4 steps) to 56 s (128 atoms, 4 k-points, 4 steps) on 16 vCPUs (Intel Xeon), summing to 3.3 min.", "r²SCAN single point, 7 runs (cell with vacuum): from 12 s (32 atoms, 12 k-points) to 62 s (128 atoms, 6 k-points) on 16 vCPUs, summing to 3.6 min.", "r²SCAN single point, 5 runs: from 14 s (16 atoms, 60 k-points) to 59 s (48 atoms, 4 k-points, cell with vacuum) on 4 vCPUs (Intel Xeon), summing to 2.5 min.", "r²SCAN single point with band energies, 3 runs (cell with vacuum): from 76 s (80 atoms, 12 k-points, bands at 20 k-points) to 2.8 min (128 atoms, 6 k-points, bands at 14 k-points) on 16 vCPUs (Intel Xeon), summing to 5.4 min.", "r²SCAN single point with band energies, 2 runs (16 atoms, bands at 1 k-point): 17 s (36 k-points) and 17 s (40 k-points) on 4 vCPUs (Intel Xeon).", "HSE06 single point with band energies (16 atoms, 36 k-points, bands at 2 k-points): 21 s on 16 vCPUs (Intel Xeon).", "HSE06 single point, 3 runs (cell with vacuum): from 43 s (32 atoms, 6 k-points) to 2.7 min (80 atoms, 4 k-points) on 16 vCPUs (Intel Xeon), summing to 4.3 min.", "Together these used 6.5 vCPU-hours.", "These runs were for 3 cuts of its faces together."]}}